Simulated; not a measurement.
{"series": "Permittivity and gap: anatase TiO₂ with n times 1 Mg for Ti and 2 F for O, in the lowest arrangement found, stress-free", "what_changes": "the share", "about": "These values are gathered from the members' own records, and the series may have further members that aren't given here. A pair of members is compared in the methods that have both. The methods disagree on it if two put it in opposite orders, each by more than any stated margin, and it's otherwise too close to tell if one is within that margin. Signs are counted likewise. A percentage is null where the mean size is within the margin. Agreement between methods doesn't show that they're right.", "quantities": [{"quantity": "1000 over the mean static permittivity", "methods_and_checks": [{"for": ["n = 0"], "about": "DFT in VASP at 0 K, in small ordered cells, from structures that the learned potential PET-MAD proposed. Each functional has its own relaxations. A ferroelectric cell's permittivity is that of one frozen domain. So a dopant or strain that makes it more polar can lower it here, and yet raise it at room temperature, by bringing the Curie point nearer. No such permittivity has a check against measurements. Of the checks against measurements that bear on such cells, r²SCAN+rVV10 passed 1 and missed 2, as the members' records say."}, {"for": ["n = 1 in 16 formula units, Ti₁₅MgO₃₀F₂", "n = 1 in 8 formula units, Ti₇MgO₁₄F₂"], "about": "DFT in VASP at 0 K, in small ordered cells, from structures that the learned potential PET-MAD proposed. Each functional has its own relaxations. A ferroelectric cell's permittivity is that of one frozen domain. So a dopant or strain that makes it more polar can lower it here, and yet raise it at room temperature, by bringing the Curie point nearer. No such permittivity has a check against measurements. Of the checks against measurements that bear on such cells, r²SCAN+rVV10 passed 1 and missed 3, as the members' records say. It missed the check of changes with doping and alloying. A doped cell is one arrangement in one shape of cell, either of which can decide the sign of a change."}], "members": [{"member": "n = 0", "r²SCAN+rVV10": 21.0, "PBEsol": 19.3, "LDA": 22.4}, {"member": "n = 1 in 16 formula units, Ti₁₅MgO₃₀F₂", "note": "By formal charges, its ions' shifts give a polarisation in µC/cm² of 2.4 in r²SCAN+rVV10, 2.2 in PBEsol and 2.2 in the LDA.", "r²SCAN+rVV10": 21.9, "PBEsol": 19.3, "LDA": 23.9}, {"member": "n = 1 in 8 formula units, Ti₇MgO₁₄F₂", "note": "By formal charges, its ions' shifts give a polarisation in µC/cm² of 8.9 in r²SCAN+rVV10, 9 in PBEsol and 8.3 in the LDA.", "r²SCAN+rVV10": 25.8, "PBEsol": 23.0, "LDA": 28.0}], "agreement": {"margin": 0.4, "all methods": {"on_each_member's_sign": {"agree": 3, "disagree": 0}, "on_each_pair's_order": {"agree": 2, "disagree": 0, "too_close_to_tell": 1}}, "PBEsol against r²SCAN+rVV10": {"on_each_member's_sign": {"agree": 3, "disagree": 0}, "on_each_pair's_order": {"agree": 2, "disagree": 0, "too_close_to_tell": 1}, "mean_difference": -2.37, "mean_absolute_difference_as_percent_of_the_mean_size": 10.3, "mean_absolute_difference_in_changes_between_members_as_percent_of_their_mean_size": 22.9}, "LDA against r²SCAN+rVV10": {"on_each_member's_sign": {"agree": 3, "disagree": 0}, "on_each_pair's_order": {"agree": 3, "disagree": 0}, "mean_difference": 1.87, "mean_absolute_difference_as_percent_of_the_mean_size": 8.2, "mean_absolute_difference_in_changes_between_members_as_percent_of_their_mean_size": 16.7}}}, {"quantity": "the permittivity between fields of ±1 MV/cm along the most polarisable axis", "methods_and_checks": [{"for": ["n = 0"], "about": "DFT in VASP at 0 K, in small ordered cells, from structures that the learned potential PET-MAD proposed. Each functional has its own relaxations. Of the checks against measurements that bear on such cells, r²SCAN+rVV10 passed none and missed 1, as the members' records say."}, {"for": ["n = 1 in 16 formula units, Ti₁₅MgO₃₀F₂", "n = 1 in 8 formula units, Ti₇MgO₁₄F₂"], "about": "DFT in VASP at 0 K, in small ordered cells, from structures that the learned potential PET-MAD proposed. Each functional has its own relaxations. Of the checks against measurements that bear on such cells, r²SCAN+rVV10 passed none and missed 1, as the members' records say. A doped cell is one arrangement in one shape of cell, either of which can decide the sign of a change."}], "members": [{"member": "n = 0", "r²SCAN+rVV10": 57.3, "PBEsol": 62.6, "LDA": 53.1}, {"member": "n = 1 in 16 formula units, Ti₁₅MgO₃₀F₂", "r²SCAN+rVV10": 55.3, "PBEsol": 62.7, "LDA": 50.3}, {"member": "n = 1 in 8 formula units, Ti₇MgO₁₄F₂", "r²SCAN+rVV10": 53.4, "PBEsol": 60.2, "LDA": 48.1}], "agreement": {"margin": 1.6, "all methods": {"on_each_member's_sign": {"agree": 3, "disagree": 0}, "on_each_pair's_order": {"agree": 2, "disagree": 0, "too_close_to_tell": 1}}, "PBEsol against r²SCAN+rVV10": {"on_each_member's_sign": {"agree": 3, "disagree": 0}, "on_each_pair's_order": {"agree": 2, "disagree": 0, "too_close_to_tell": 1}, "mean_difference": 6.5, "mean_absolute_difference_as_percent_of_the_mean_size": 11.7, "mean_absolute_difference_in_changes_between_members_as_percent_of_their_mean_size": 53.8}, "LDA against r²SCAN+rVV10": {"on_each_member's_sign": {"agree": 3, "disagree": 0}, "on_each_pair's_order": {"agree": 3, "disagree": 0}, "mean_difference": -4.83, "mean_absolute_difference_as_percent_of_the_mean_size": 8.7, "mean_absolute_difference_in_changes_between_members_as_percent_of_their_mean_size": 28.2}}}, {"quantity": "the gap, in eV", "methods_and_checks": [{"for": ["n = 0"], "about": "DFT in VASP at 0 K, in small ordered cells, from structures that the learned potential PET-MAD proposed. Each functional has its own relaxations, but for the hybrids and any G₀W₀, which are on the r²SCAN+rVV10 structures. Of the checks against measurements that bear on such cells, HSE06 passed 1 and missed none, as the members' records say."}, {"for": ["n = 1 in 16 formula units, Ti₁₅MgO₃₀F₂", "n = 1 in 8 formula units, Ti₇MgO₁₄F₂"], "about": "DFT in VASP at 0 K, in small ordered cells, from structures that the learned potential PET-MAD proposed. Each functional has its own relaxations, but for the hybrids and any G₀W₀, which are on the r²SCAN+rVV10 structures. Of the checks against measurements that bear on such cells, HSE06 passed 1 and missed none, as the members' records say. A doped cell is one arrangement in one shape of cell, either of which can decide the sign of a change."}], "members": [{"member": "n = 0", "r²SCAN+rVV10": 2.55, "PBEsol": 2.14, "LDA": 2.11, "HSE06": 3.69, "dielectric-dependent hybrid": 3.5, "G₀W₀": 3.91}, {"member": "n = 1 in 16 formula units, Ti₁₅MgO₃₀F₂", "r²SCAN+rVV10": 2.53, "PBEsol": 2.14, "LDA": 2.11, "HSE06": 3.68, "dielectric-dependent hybrid": 3.6}, {"member": "n = 1 in 8 formula units, Ti₇MgO₁₄F₂", "r²SCAN+rVV10": 2.43, "PBEsol": 2.03, "LDA": 1.99, "HSE06": 3.58, "dielectric-dependent hybrid": 3.66}], "agreement": {"margin": 0.02, "all methods": {"on_each_member's_sign": {"agree": 3, "disagree": 0}, "on_each_pair's_order": {"agree": 0, "disagree": 2, "too_close_to_tell": 1}}, "PBEsol against r²SCAN+rVV10": {"on_each_member's_sign": {"agree": 3, "disagree": 0}, "on_each_pair's_order": {"agree": 2, "disagree": 0, "too_close_to_tell": 1}, "mean_difference": -0.4, "mean_absolute_difference_as_percent_of_the_mean_size": 16.0, "mean_absolute_difference_in_changes_between_members_as_percent_of_their_mean_size": 16.7}, "LDA against r²SCAN+rVV10": {"on_each_member's_sign": {"agree": 3, "disagree": 0}, "on_each_pair's_order": {"agree": 2, "disagree": 0, "too_close_to_tell": 1}, "mean_difference": -0.433, "mean_absolute_difference_as_percent_of_the_mean_size": 17.3, "mean_absolute_difference_in_changes_between_members_as_percent_of_their_mean_size": 16.7}, "HSE06 against r²SCAN+rVV10": {"on_each_member's_sign": {"agree": 3, "disagree": 0}, "on_each_pair's_order": {"agree": 2, "disagree": 0, "too_close_to_tell": 1}, "mean_difference": 1.15, "mean_absolute_difference_as_percent_of_the_mean_size": 45.8, "mean_absolute_difference_in_changes_between_members_as_percent_of_their_mean_size": 8.3}, "dielectric-dependent hybrid against r²SCAN+rVV10": {"on_each_member's_sign": {"agree": 3, "disagree": 0}, "on_each_pair's_order": {"agree": 0, "disagree": 2, "too_close_to_tell": 1}, "mean_difference": 1.08, "mean_absolute_difference_as_percent_of_the_mean_size": 43.3, "mean_absolute_difference_in_changes_between_members_as_percent_of_their_mean_size": 233.3}}}]}